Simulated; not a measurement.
{"formula": "Ga2MoO4(SeO3)2", "space_group": "Pnma", "property": "Bader charges", "method": {"name": "r²SCAN, with Bader's analysis of the density", "program": "our DFT code", "known_error": "In our tests on over 100 crystals, our DFT code's and VASP's mean charges of an element differed by 0.01 e in the median, and by about 0.3 e at most, in perchlorates, where our DFT code's match a calculation with all the electrons."}, "notes": ["Sites are numbered by element in the order of the structure's list, and are given only where an element's atoms differ by 0.05 e or more.", "A Bader charge is not an oxidation state: in a salt it's usually smaller, and in an alloy it also counts how the atoms share the space.", "Our own script averages the atoms' charges, and gives any maximum of the density on a bond between two like atoms of a non-metal or metalloid to those atoms.", "The remaining notes are on the crystal's structure and ground state.", "In a wide-gap oxide of Ti, V, Nb, Ta, Mo or W, the gap in r²SCAN is typically 0 to 15% below the measured edge of absorption, by our tests."], "values": {"mean_charges_e": {"Ga": 2.05, "Mo": 2.73, "Se": 2.17, "O": -1.12}, "charges_of_unlike_sites_e": {"O1": -1.18, "O2": -1.21, "O3": -1.2, "O4": -1.2, "O5": -0.86, "O6": -1.16, "O7": -1.18}, "mean_basin_volumes_Å3": {"Ga": 7.0, "Mo": 10.0, "Se": 15.2, "O": 14.3}}, "structure": {"cell": {"a": 8.802, "b": 6.034, "c": 15.056}, "sites": [["Ga", "8d", 0.0025, 0.0061, 0.1478], ["Mo", "4c", 0.333, 0.25, 0.1634], ["Se", "4c", 0.2723, 0.25, 0.4931], ["Se", "4c", 0.3109, 0.25, 0.8076], ["O", "4c", 0.1101, 0.25, 0.7991], ["O", "4c", 0.1314, 0.25, 0.1101], ["O", "4c", 0.4051, 0.25, 0.5813], ["O", "4c", 0.4094, 0.25, 0.28], ["O", "8d", 0.0838, 0.5268, 0.6147], ["O", "8d", 0.1619, 0.5285, 0.9364], ["O", "8d", 0.161, 0.5285, 0.2395]], "relaxed_in": "r²SCAN", "starting_structure": "a measured one from the Crystallography Open Database"}, "ground_state": {"method": "r²SCAN", "program": "our DFT code", "energy_above_hull_meV_per_atom": 0, "magnetic_order": "none"}, "run_times": {"this_property": ["Our DFT code, r²SCAN single point with Bader charges (60 atoms, 60 k-points): 52 s on 16 vCPUs (AMD EPYC)."]}}